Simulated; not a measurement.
{"formula": "RbAuUSeS2", "space_group": "Cmcm", "property": "a calculation that gave no result", "of": {"calculation": "an absorption spectrum", "settings": {"gap": "HSE06", "wavelength": 589, "thickness": 500}}, "method": {"name": "an absorption spectrum, for the crystal as relaxed in r²SCAN+rVV10", "program": "dft"}, "notes": ["The remaining notes are on the crystal's structure and ground state.", "A partly filled 5f shell has several states in r²SCAN, and a calculation can end in one that is up to 0.1 eV per atom above the lowest, with another gap and another ranking of the magnetic orders.", "The ground state's moments on uranium are the spins alone, without the orbital moments that spin–orbit coupling brings. The real moments on uranium, and their order, may be quite different, or they may vanish.", "With moments on an open 5f shell, the gap in r²SCAN+rVV10 was typically one to two thirds of HSE06's in our tests, both without spin–orbit coupling, which may narrow them.", "r²SCAN+rVV10 can choose the wrong magnetic order, or give one to a crystal that really has none."], "caution": "The crystal's structure or ground state is in some doubt; see the notes after the results.", "structure": {"cell": {"a": 4.123, "b": 14.725, "c": 10.619}, "sites": [["Rb", "4c", 0, 0.2495, 0.25], ["Au", "4c", 0, 0.5526, 0.25], ["U", "4a", 0, 0, 0], ["Se", "4c", 0, 0.931, 0.25], ["S", "8f", 0, 0.3802, 0.5426]], "relaxed_in": "r²SCAN+rVV10", "starting_structure": "a calculated one from the Open Quantum Materials Database"}, "ground_state": {"method": "r²SCAN+rVV10", "program": "dft", "energy_above_hull_meV_per_atom": 12, "magnetic_order": "antiferromagnetic"}, "notes_on_the_results": {"notes": ["The electrons settled in another state when the spectrum was calculated.", "The remaining notes are on the crystal's structure and ground state.", "Against the structure on which the magnetic orders were first compared, the lowest one's relaxation strains the crystal by up to 1.7% and shifts atoms by up to 0.04 Å."]}, "run_times": {"this_calculation": ["r²SCAN+rVV10 single point with independent-particle optics, stopped by an error (12 atoms, 120 k-points, 83 empty bands, spin-polarised): 1.9 min on 16 vCPUs (Intel Xeon).", "r²SCAN+rVV10 single point with independent-particle optics (12 atoms, 120 k-points, 1 k-point for the optics, 43 empty bands, spin-polarised): 1.7 min on 16 vCPUs (Intel Xeon).", "Together these used 58 vCPU-minutes."]}}